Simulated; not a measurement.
{"formula": "Na4SeS", "space_group": "P4/mmm", "property": "band gap", "method": {"name": "HSE06, without phonons or spin–orbit coupling, but for the values that name the coupling", "program": "dft", "known_error": "In our tests on 150 semiconductors to which it gave 1 to 4 eV, HSE06 missed the measured gap by 0.3 eV on average, and was up to about 1 eV too narrow in ionic ones."}, "notes": ["In our tests on 16 gaps under 4 eV, HSE06 with the coupling was 0.2 eV narrower than measured on average, and it can be 1 eV narrower in an ionic crystal."], "values": {"band_gap_eV": 3.2, "gap_type": "direct", "valence_top_at": "Γ", "conduction_bottom_at": "Γ", "least_direct_gap_eV": 3.2, "band_gap_with_spin_orbit_eV": 3.11}, "structure": {"cell": {"a": 4.698, "c": 6.656}, "sites": [["Na", "4i", 0, 0.5, 0.257], ["Se", "1a", 0, 0, 0], ["S", "1d", 0.5, 0.5, 0.5]], "relaxed_in": "r²SCAN", "starting_structure": "a calculated one from the Materials Project"}, "ground_state": {"method": "r²SCAN", "program": "dft", "energy_above_hull_meV_per_atom": 4, "band_gap_eV": 2.82, "magnetic_order": "none"}, "notes_on_the_results": {"notes": ["The gap with spin–orbit coupling is HSE06's, less the 0.09 eV that the coupling takes from the gap in r²SCAN on this structure."]}, "run_times": {"this_property": ["HSE06 single point (6 atoms, 64 k-points): 7 s on 16 vCPUs (AMD EPYC).", "r²SCAN+SOC single point with band energies (6 atoms, 64 k-points, with a search for the band edges over many further k-points): 6 s on 16 vCPUs (Intel Xeon).", "Together these used 3.5 vCPU-minutes.", "Of these, the runs added for a study of the band edges with spin–orbit coupling (methods run: r²SCAN+SOC) used 96 vCPU-seconds.", "A calculation may also rest on runs that weren't added for it."]}}